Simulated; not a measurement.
{"formula": "DyNiSb", "space_group": "F-43m", "property": "relaxed structure and ground state", "method": {"name": "MS2", "program": "VASP 6.6.1", "in_general": "The crystal is relaxed with density functional theory in VASP, a plane-wave PAW code, using MS2, a meta-GGA functional, with spin. DFT starts from a learned potential's guess (PET-MAD or PET-OMat) where that lies near the starting structure, and from the starting structure too where the guess goes far. A few collinear magnetic orders are tried wherever a moment survives, and the relaxation keeps the starting symmetry unless such an order lowers it. All this is at 0 K, for perfectly ordered crystals, without zero-point energy, spin–orbit coupling, a Hubbard U or long-range dispersion forces. VASP gives the energies, forces and stresses, and our own optimiser moves the atoms and the cell, with the stress corrected for the finite cutoff. In our tests, runs on one structure settled in states up to 0.17 eV per atom apart, and volumes were up to 8% too small.", "caveats": ["Holding 4f in the core can leave false steps in formation energy against La and Lu, which keep it in the valence. We haven't measured them in MS2. A frozen 4f shell overstates the lanthanides' contraction. In our r²SCAN tests against measured cells, insulators' volumes were typically 2% too large with Pr or Nd and 1 to 2% too small with Dy to Tm, against 0.5% too large with Y, La or Lu.", "Our PAW files hold the 4f electrons of Dy in the core, as those of a trivalent ion, so its 4f moments and levels are left out unless a method treats that shell by name."]}, "notes": ["Dy is calculated as trivalent, with its 4f electrons held in the core, so their moment and levels are left out.", "Holding 4f in the core can leave false steps in formation energy against La and Lu, which keep it in the valence. We haven't measured them in MS2. A frozen 4f shell overstates the lanthanides' contraction. In our r²SCAN tests against measured cells, insulators' volumes were typically 2% too large with Pr or Nd and 1 to 2% too small with Dy to Tm, against 0.5% too large with Y, La or Lu."], "structure": {"cell": {"a": 6.256}, "sites": [["Dy", "4a", 0, 0, 0], ["Ni", "4c", 0.25, 0.25, 0.25], ["Sb", "4b", 0.5, 0.5, 0.5]], "relaxed_in": "MS2", "starting_structure": "a measured one from the Crystallography Open Database", "before_relaxation": {"space_group": "F-43m", "cell": {"a": 6.308}, "sites": [["Dy", "4a", 0, 0, 0], ["Ni", "4c", 0.25, 0.25, 0.25], ["Sb", "4b", 0.5, 0.5, 0.5]]}}, "values": {"volume_Å3_per_atom": 20.4, "density_g_per_cm3": 9.3, "formation_energy_eV_per_atom": -0.916, "band_gap_eV": 0.39, "least_direct_gap_eV": 1.32, "magnetic_order_without_4f_moments": "none"}, "measured": ["Measured at an unlisted temperature: a = 6.308 Å (Proc. Rare Earth Res. Conf., 11th 2, 642, 1974; COD 1524279). The relaxed volume is 2.5% smaller."], "notes_on_the_results": {"notes": ["Relaxed DyNiSb: space group F-43m, 3 atoms in the primitive cell, 20.40 Å³ per atom, 9.30 g/cm³", "Neighbours: Dy has 4 Ni at 2.71 Å and 6 Sb at 3.13 Å. Ni has 4 Dy at 2.71 Å and 4 Sb at 2.71 Å. Sb has 4 Ni at 2.71 Å and 6 Dy at 3.13 Å.", "Formation energy: −0.916 eV per atom, from hcp Dy (space group P6_3/mmc), ferromagnetic fcc Ni (space group Fm-3m) and rhombohedral Sb (space group R-3m).", "Magnetism: no moments survive from a start with parallel spins. Dy's 4f moment is left out, since its 4f electrons are held in the core.", "Band gap (MS2): 0.39 eV, indirect, from Γ to X. The least direct gap is 1.32 eV, at a point near k = (0.17, 0.06, 0). Here k is in the reciprocal axes of the conventional cell."]}, "run_times": {"this_calculation": ["VASP, MS2 single point, 5 runs (3 atoms): from 50 s (5×5×5 k-mesh, light settings) to 1.7 min (4×4×4 k-mesh, spin-polarised, light settings) on 4 vCPUs (AMD EPYC), summing to 7.1 min.", "The learned potential PET-OMat, finite-difference Hessian to precondition DFT's relaxation (3 atoms): 10 s on 4 vCPUs (AMD EPYC).", "VASP, MS2 relaxation (3 atoms, 6×6×6 k-mesh, 3 steps): 3.4 min on 4 vCPUs (AMD EPYC).", "VASP, MS2 single point with band energies (3 atoms, 7×7×7 k-mesh, bands at 99 k-points): 3.6 min on 4 vCPUs (AMD EPYC).", "Together these used 57 vCPU-minutes."]}}